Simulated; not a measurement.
{"formula": "BaCu3S3", "space_group": "Pm-3n", "property": "orbital make-up of the electronic states", "method": {"name": "r²SCAN, with Löwdin's projections of the states", "program": "our DFT code", "known_error": "In our tests on 61 crystals, our DFT code and VASP agreed within 0.05 eV on a centre and 1 point on a share nine times in ten, but another choice of orbitals often changes a share by 10 to 60% of itself, and typically moves a centre by 0.1 eV, or by 0.3 for an early metal's d and 0.7 for a metal's p."}, "notes": ["Our DFT code projects the states on free atoms' orbitals, made orthogonal by Löwdin's method, and our own script averages over energy, so counts and shares are approximate.", "A shell's centre is the mean energy of the middle 80% of its filled states, over all its element's atoms, and its marks are the means around their 10% and 90% points. Its count includes its share of the bonds, so a formally empty shell has one too.", "Energies are from the Fermi level, and states are counted down to −12 eV, or −17 for Ba 5p and S 3p. A shell may have gaps between its marks, so its centre is a mean and needn't be a level. Weight in a distant band can pull a mark far out, and the centre too.", "Densities of states are of both spins, and are converged to about 5%, except beside narrow peaks and in dips. Those at the Fermi level are averaged over about 0.1 eV, so beside a steep edge they take in its tail.", "The rest of the states lies in shells that aren't named, such as most elements' outer s, or in no orbital, as between the atoms. Most metals' empty p shells aren't projected on, so their neighbours' counts and shares take in part of that weight.", "The empty d shell of Ba is projected on for the shares, and not for the counts.", "The d shell of Ba is wide enough to take in part of the neighbours' states, so its weight at the Fermi level can be too high.", "These states are calculated without spin–orbit coupling, which would split Ba 5p."], "structure": {"cell": {"a": 6.466}, "sites": [["Ba", "2a", 0, 0, 0], ["Cu", "6c", 0.25, 0, 0.5], ["S", "6d", 0.25, 0.5, 0]], "relaxed_in": "r²SCAN", "starting_structure": "a calculated one from the Alexandria database"}, "values": {"filled_shells": {"Ba 5p": {"electrons_per_atom": 6.0, "centre_eV": -14.1, "lower_mark_eV": -14.7, "upper_mark_eV": -13.6}, "Cu 3d": {"electrons_per_atom": 9.7, "centre_eV": -2.73, "lower_mark_eV": -4.7, "upper_mark_eV": -1.3}, "S 3p": {"electrons_per_atom": 5.1, "centre_eV": -4.15, "lower_mark_eV": -6.3, "upper_mark_eV": -1.0}}, "states_at_the_fermi_level_per_eV_per_atom": 0.29, "mean_states_per_eV_per_atom_in_ranges_from_the_fermi_level": {"−1.5 to 0 eV": 0.57, "−0.3 to 0 eV": 0.26, "0 to 0.3 eV": 0.37, "0 to 1.5 eV": 0.095}, "shares_at_the_fermi_level_percent": {"S 3p": 55, "Cu 3d": 39, "Ba 5d": 1, "the rest": 6}, "states_at_the_fermi_level_per_eV_per_atom_of_its_element": {"Ba 5d": 0.015, "Cu 3d": 0.27, "S 3p": 0.38}}, "ground_state": {"method": "r²SCAN", "program": "our DFT code", "energy_above_hull_meV_per_atom": 0, "magnetic_order": "none"}, "notes_on_the_results": {"notes": ["Within 1.5 eV of the Fermi level the density of states, per eV and atom and averaged over about 0.1 eV, is highest (1.09) at the lower end of that range. Within 1.5 eV of the Fermi level it is lowest (0.000) at +1.35 eV."]}, "run_times": {"this_property": ["Our DFT code, r²SCAN single point with density of states, 2 runs (14 atoms, 6×6×6 k-mesh, 10×10×10 k-mesh for the density of states): 15 to 16 s each on 16 vCPUs (AMD EPYC).", "Of these, the runs added for the analysis of the shells (methods run: r²SCAN) used 4.3 vCPU-minutes.", "Of these, the runs added for the analysis of the Fermi level (methods run: r²SCAN) used 4.0 vCPU-minutes.", "A calculation may also rest on runs that weren't added for it."]}}